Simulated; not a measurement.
{"formula": "Fe3TiSb2(PO4)6", "space_group": "P1", "property": "a calculation that gave no result", "of": {"calculation": "a slab", "settings": {"faces": 3, "most_electrons": 3000, "hybrid_electrons": 1200, "states": true, "thickness": 12, "hybrid": true}, "face": "(1 0 -1)"}, "method": {"name": "a slab, for the crystal as relaxed in r²SCAN+U (U = 2.5 eV on Fe and 1.4 eV on Ti)", "program": "dft"}, "notes": ["The remaining notes are on the crystal's structure and ground state.", "In our tests on oxides, the gap in r²SCAN with a U missed measured ones by 0.5 eV on average, and was about as often too wide as too narrow.", "r²SCAN+U can choose the wrong magnetic order, or give one to a crystal that really has none.", "With a U, an order of the d orbitals can distort a crystal far more than it really does."], "caution": "The crystal's structure or ground state is in some doubt; see the notes after the results.", "structure": {"cell": {"a": 8.606, "b": 8.608, "c": 8.895, "alpha": 61.13, "beta": 61.55, "gamma": 60.01}, "sites": [["Fe", "1a", 0, 0, 0], ["Fe", "1a", 0.1929, 0.198, 0.4129], ["Fe", "1a", 0.7012, 0.7011, 0.8985], ["Ti", "1a", 0.4992, 0.5012, 0.4983], ["Sb", "1a", 0.3283, 0.3375, 0.9988], ["Sb", "1a", 0.8405, 0.8423, 0.4776], ["P", "1a", 0.104, 0.4032, 0.6872], ["P", "1a", 0.3211, 0.8962, 0.1817], ["P", "1a", 0.4036, 0.8091, 0.6832], ["P", "1a", 0.598, 0.32, 0.1882], ["P", "1a", 0.8081, 0.1045, 0.6872], ["P", "1a", 0.8918, 0.6, 0.1887], ["O", "1a", 0.0795, 0.2456, 0.8619], ["O", "1a", 0.091, 0.4326, 0.193], ["O", "1a", 0.1386, 0.3677, 0.5196], ["O", "1a", 0.141, 0.8995, 0.1885], ["O", "1a", 0.2486, 0.8189, 0.8577], ["O", "1a", 0.26, 0.4652, 0.6557], ["O", "1a", 0.2831, 0.095, 0.188], ["O", "1a", 0.3672, 0.9762, 0.5146], ["O", "1a", 0.3779, 0.7476, 0.3489], ["O", "1a", 0.4311, 0.2871, 0.1882], ["O", "1a", 0.4637, 0.6223, 0.6537], ["O", "1a", 0.4828, 0.8787, 0.0076], ["O", "1a", 0.5195, 0.3764, 0.3556], ["O", "1a", 0.5887, 0.8067, 0.6848], ["O", "1a", 0.6204, 0.2624, 0.6606], ["O", "1a", 0.6339, 0.4811, 0.0137], ["O", "1a", 0.7452, 0.5204, 0.3502], ["O", "1a", 0.7646, 0.1368, 0.2012], ["O", "1a", 0.8033, 0.9214, 0.6905], ["O", "1a", 0.8244, 0.0744, 0.8606], ["O", "1a", 0.8771, 0.6374, 0.0095], ["O", "1a", 0.8927, 0.766, 0.2052], ["O", "1a", 0.919, 0.5866, 0.6904], ["O", "1a", 0.9729, 0.1413, 0.5179]], "relaxed_in": "r²SCAN+U (U = 2.5 eV on Fe and 1.4 eV on Ti)", "starting_structure": "a calculated one from the Materials Project"}, "ground_state": {"method": "r²SCAN+U", "program": "dft", "energy_above_hull_meV_per_atom": 52, "magnetic_order": "ferrimagnetic"}, "notes_on_the_results": {"notes": ["The slab of (1 0 -1) gave no values. A run needed more time or memory than it was given.", "The remaining notes are on the crystal's structure and ground state.", "The crystal's relaxation began in space group R3 with 36 atoms in the primitive cell, and didn't keep that symmetry."]}, "run_times": {"this_calculation": ["The learned potential PET-OMat, first guess at the structure, which DFT may not use (36 atoms): 17 s on 4 vCPUs (AMD EPYC).", "The learned potential PET-OMat, screening and relaxations of candidate slabs, 7 runs: from 7 s (at most 96 atoms) to 13 min (at most 96 atoms, 7 faces) on 16 vCPUs, summing to 40 min.", "r²SCAN+U single point, 9 runs (spin-polarised): from 61 s (36 atoms, 96 k-points) to 55 min (180 atoms, 12 k-points, cell with vacuum) on 16 vCPUs (AMD EPYC), summing to 2.5 h.", "r²SCAN+U single point, 3 runs (spin-polarised, cell with vacuum): from 13 min (108 atoms, 16 k-points) to 84 min (108 atoms, 49 k-points) on 32 vCPUs, summing to 2.9 h.", "r²SCAN+U single point, out of memory, 2 runs (180 atoms, 35 k-points, spin-polarised, cell with vacuum): 1.9 to 2.8 min each on 32 vCPUs (Intel Xeon).", "r²SCAN+U single point with band energies, 2 runs (36 atoms, bands at 1 k-point, spin-polarised): 30 s (3×3×3 k-mesh) and 66 s (60 k-points) on 16 vCPUs (AMD EPYC).", "HSE06 single point with band energies, 2 runs (36 atoms, 3×3×3 k-mesh, bands at 2 k-points, spin-polarised): 2.9 to 3.8 min each on 32 vCPUs.", "PBEsol+U single point, 2 runs (36 atoms, 8 k-points, spin-polarised): 43 s each on 4 vCPUs (AMD EPYC).", "PBEsol+U search for the lowest filling of the orbitals (36 atoms, 8 k-points, spin-polarised, light settings): 4.1 min on 4 vCPUs (AMD EPYC).", "Together these used 149 vCPU-hours."]}}